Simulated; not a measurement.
{"formula": "LiScGeO4", "space_group": "Pnma", "property": "band gap under pressure", "method": {"name": "r²SCAN, from cells of slightly less and more volume with the shape and atoms relaxed, at 0 K", "program": "dft", "known_error": "In our tests of r²SCAN on nine mostly stiff crystals without moments, the gap's dE/d ln V was on average 1.0 eV from the measured one and its dE/dP 7 meV per GPa, though a soft crystal's error per GPa can be many times that."}, "notes": ["The remaining notes are on the crystal's structure and ground state.", "The gap in r²SCAN is typically 20 to 30% too narrow, by our tests."], "values": {"gap_slope_with_pressure_meV_per_GPa": 20.7, "gap_slope_with_log_volume_eV": -2.16, "least_direct_gap_slope_with_log_volume_eV": -2.09, "hydrostatic_bulk_modulus_GPa": 104}, "structure": {"cell": {"a": 10.653, "b": 5.992, "c": 4.963}, "sites": [["Li", "4a", 0, 0, 0], ["Sc", "4c", 0.2285, 0.25, 0.4966], ["Ge", "4c", 0.4105, 0.25, 0.052], ["O", "4c", 0.0585, 0.25, 0.2982], ["O", "4c", 0.4037, 0.25, 0.7047], ["O", "8d", 0.1723, 0.5296, 0.7155]], "relaxed_in": "r²SCAN", "starting_structure": "a calculated one from the Materials Project"}, "ground_state": {"method": "r²SCAN", "program": "dft", "energy_above_hull_meV_per_atom": 5, "band_gap_eV": 4.79, "magnetic_order": "none"}, "notes_on_the_results": {"notes": ["With 2% less and more volume (steps of 0.02 in ln V), and the shape and atoms relaxed, the pressure changes by +2.17 and −2.01 GPa, which is a bulk modulus of 104 GPa. Each 1% of volume changes a by 0.34%, b by 0.34% and c by 0.32%.", "The r²SCAN gap changes by +42 meV when squeezed and by −45 meV when stretched, so dE/d ln V is −2.16 eV and dE/dP is 20.7 meV per GPa.", "The least direct gap changes by +40 meV when squeezed and by −44 meV when stretched, so its dE/d ln V is −2.09 eV and its dE/dP is 20.0 meV per GPa."]}, "run_times": {"this_property": ["r²SCAN relaxation in a fixed cell, 6 runs (28 atoms, 120 k-points): from 14 s (1 step) to 30 s (5 steps) on 16 vCPUs (AMD EPYC), summing to 2.0 min.", "r²SCAN single point with band energies, 3 runs (28 atoms, 36 k-points): from 8 s (bands at 40 k-points) to 10 s (bands at 51 k-points) on 16 vCPUs (AMD EPYC), summing to 28 s.", "Together these used 40 vCPU-minutes."]}}